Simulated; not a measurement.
{"formula": "BaFe12O19", "space_group": "P6_3/mmc", "property": "the optical frequencies, with the atoms that move in each", "method": {"name": "lattice dynamics at Γ, starting from the crystal as relaxed in r²SCAN+D3", "program": "our DFT code", "run_in": "r²SCAN+D3", "as_run": ["Our DFT code calculated the vibrations at Γ from displacements in r²SCAN+D3, for the relaxed crystal, in its magnetic order."], "in_general": "The harmonic frequencies at the zone centre of the primitive cell are calculated in the ground state's own method and magnetic order, for a metal or an insulator. They leave out the longitudinal shift, anharmonicity and the rest of the zone, so they can't show that a crystal is stable. Against 15 or more crystals' measurements, r²SCAN's and HSE06's highest frequency was typically 2 or 3% off, more if soft. Our DFT code gives the force constants, or VASP the forces on displaced atoms, from which our own scripts take them. The scripts impose the crystal's symmetry and the acoustic sum rule, and find the modes."}, "notes": ["Our DFT code calculated the vibrations at Γ from displacements in r²SCAN+D3, for the relaxed crystal, in its magnetic order."], "caution": "Some of these results are doubtful; see the notes after them.", "structure": {"cell": {"a": 5.86, "c": 23.05}, "sites": [["Ba", "2c", "1/3", "2/3", 0.25], ["Fe", "2a", 0, 0, 0], ["Fe", "2b", 0, 0, 0.25], ["Fe", "4f", "1/3", "2/3", 0.5269], ["Fe", "4f", "1/3", "2/3", 0.6903], ["Fe", "12k", 0.1687, 0.3374, 0.1083], ["O", "4e", 0, 0, 0.1518], ["O", "4f", "1/3", "2/3", 0.0549], ["O", "6h", 0.818, 0.636, 0.25], ["O", "12k", 0.1573, 0.3146, 0.552], ["O", "12k", 0.4988, -0.0024, 0.1497]], "relaxed_in": "r²SCAN+D3", "starting_structure": "a measured one from the Crystallography Open Database"}, "values": {"lowest_optical_vibration_at_Γ_in_cm⁻¹": 21, "highest_vibration_at_Γ_without_the_longitudinal_shift_in_cm⁻¹": 694}, "notes_on_the_results": {"notes": ["Optical vibrations at Γ in cm⁻¹, each with the element that has the largest share of its kinetic energy: 21 (90% Fe), 49 (89% Fe), 49 (×2, 71% Fe), 51 (×2, 49% Fe), 87 (×2, 76% Fe), 91 (×2, 66% Ba), 97 (70% Fe), 98 (67% Ba), 105 (×2, 57% Ba), 115 (87% Fe), 115 (87% Fe), 119 (92% Fe), 119 (92% Fe), 121 (78% Ba), 126 (×2, 77% Fe), 128 (×2, 88% Fe), 144 (66% Fe), 164 (×2, 87% Fe), 167 (×2, 92% Fe), 167 (×2, 73% Fe), 169 (×2, 84% Fe), 171 (×2, 73% Fe), 172 (×2, 86% Fe), 178 (×2, 91% Fe), 180 (×2, 93% Fe), 188 (78% Fe), 191 (95% O), 191 (95% O), 193 (86% Fe), 206 (86% Fe), 206 (×2, 79% Fe), 207 (89% Fe), 210 (×2, 79% Fe), 212 (83% Fe), 218 (80% Fe), 222 (×2, 68% Fe), 231 (×2, 75% O), 239 (×2, 62% O), 243 (×2, 55% Fe), 248 (×2, 85% O), 256 (×2, 63% Fe), 257 (77% Fe), 262 (×2, 57% O), 268 (100% O), 268 (100% O), 272 (×2, 86% O), 276 (×2, 89% O), 277 (×2, 91% O), 278 (×2, 77% O), 288 (54% O), 291 (×2, 75% Fe), 296 (84% Fe), 309 (100% O), 309 (100% O), 310 (79% Fe), 316 (×2, 70% Fe), 319 (×2, 59% O), 325 (86% Fe), 326 (58% O), 327 (×2, 76% O), 329 (62% Fe), 339 (67% Fe), 339 (×2, 60% Fe), 344 (×2, 81% O), 347 (×2, 93% O), 348 (×2, 70% Fe), 351 (53% O), 354 (51% O), 355 (×2, 86% Fe), 375 (×2, 91% O), 378 (×2, 92% O), 384 (×2, 91% O), 389 (×2, 92% O), 394 (58% O), 400 (60% O), 401 (×2, 89% O), 401 (×2, 89% O), 401 (×2, 88% O), 402 (×2, 88% O), 405 (67% O), 413 (51% O), 426 (92% O), 426 (92% O), 427 (92% O), 427 (92% O), 442 (×2, 86% O), 442 (×2, 87% O), 444 (65% O), 446 (×2, 92% O), 446 (×2, 92% O), 454 (77% O), 459 (66% O), 466 (68% O), 481 (84% O), 483 (82% O), 488 (82% O), 499 (94% O), 503 (92% O), 525 (×2, 93% O), 525 (×2, 91% O), 528 (×2, 94% O), 528 (×2, 92% O), 547 (×2, 85% O), 547 (×2, 86% O), 549 (×2, 86% O), 551 (×2, 87% O), 577 (×2, 83% O), 579 (×2, 82% O), 582 (87% O), 595 (×2, 91% O), 595 (×2, 95% O), 597 (×2, 93% O), 598 (×2, 95% O), 603 (87% O), 603 (87% O), 628 (83% O), 656 (97% O), 657 (96% O), 659 (93% O), 659 (93% O), 666 (93% O), 666 (93% O), 668 (99% O), 668 (99% O), 694 (99% O), 694 (99% O). In a polar crystal these are the transverse frequencies.", "Each element's frequency in cm⁻¹, if one of its atoms moved in every primitive cell, all in step, with the other atoms held, as a root mean square over sites and directions: Ba 111, Fe 274 and O 446. The root mean square of all the frequencies at Γ, with the three acoustic ones as zero, is 383 cm⁻¹."], "on_the_method": {"caveats": ["D3's coefficients change steeply with this crystal's size, which may have given it a false cell, energy, modulus or magnetic order."]}}, "run_times": {"this_calculation": ["Our DFT code, r²SCAN+D3 finite-difference Γ-point phonons with their ground state (64 atoms, 54 k-points, spin-polarised): 85 min on 16 vCPUs (AMD EPYC)."]}}